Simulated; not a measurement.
{"formula": "ZnTa2O6", "space_group": "P321", "property": "phonon spectrum", "method": {"name": "harmonic phonons by finite displacements in r²SCAN", "program": "The DFT code for the forces and phonopy 4.13 for the interpolation, with our own scripts for the force constants and sums", "known_error": "In our tests of r²SCAN on insulators without moments, the highest optical frequency at Γ, without any longitudinal shift, was typically 1.3% from the measured one (91 crystals) and the entropy at 298 K 1.2% (62), with nine in ten within about 6 and 4%, but one soft polar mode was 30% too low."}, "notes": ["The force constants are from frozen waves at 4 distinct wavevectors, on a superlattice that is at least 9 Å across.", "The LO–TO splitting is from Born charges and ε∞ found by perturbation theory with r²SCAN.", "On a superlattice under 10 Å across the displacements may be off by 5% or more, since it has few of the long waves on which they rest.", "The sums over the modes are given whether or not the crystal survives to each temperature, and leave out anharmonicity and thermal expansion.", "An instability between the calculated wavevectors could be missed, as could a weak one to a uniform strain.", "The Debye temperature is that of a Debye spectrum with the same mean frequency, and can lie far from the usual one, which rests on the sound waves.", "The dispersion's lines are in the reciprocal axes of the conventional cell, and run from Γ up to the wave that doubles the primitive cell. A point with * is interpolated, which is least sure for the lowest branches, and can make a real mode imaginary. At ζ = 0 the longitudinal modes have their shift for that direction. On a superlattice under 10 Å across, a low mode with * can be off by half or more, as one was in our test of HfVGe.", "The values leave out spin–orbit coupling.", "The remaining notes are on the crystal's structure and ground state.", "In a wide-gap oxide of Ti, V, Nb, Ta, Mo or W, the gap in r²SCAN is typically 0 to 15% below the measured edge of absorption, by our tests."], "structure": {"cell": {"a": 8.702, "c": 4.572}, "sites": [["Zn", "1a", 0, 0, 0], ["Zn", "2d", "1/3", "2/3", 0.4902], ["Ta", "3e", 0.6371, 0, 0], ["Ta", "3f", 0.3027, 0, 0.5], ["O", "6g", 0.0995, 0.541, 0.7392], ["O", "6g", 0.111, 0.8786, 0.7624], ["O", "6g", 0.2105, 0.7805, 0.2557]], "relaxed_in": "r²SCAN", "starting_structure": "a calculated one from the Alexandria database"}, "values": {"has_imaginary_modes": false, "highest_frequency_cm-1": 887, "optical_frequencies_at_gamma_cm-1": [69, 95, 99, 103, 103, 112, 112, 127, 141, 141, 147, 147, 148, 174, 194, 194, 206, 206, 219, 219, 221, 221, 228, 228, 233, 242, 242, 248, 248, 271, 271, 275, 278, 290, 290, 326, 345, 345, 348, 356, 356, 378, 378, 380, 395, 395, 403, 403, 404, 412, 417, 417, 445, 445, 455, 455, 455, 466, 466, 507, 524, 526, 526, 574, 574, 584, 621, 623, 623, 636, 636, 677, 696, 833, 833, 841, 841, 887], "frequencies_at_zone_boundary_cm-1": {"M": [57, 63, 71, 80, 81, 96, 109, 110, 111, 118, 124, 128, 144, 150, 153, 159, 163, 167, 183, 200, 201, 210, 216, 219, 226, 232, 234, 238, 240, 250, 263, 266, 268, 280, 283, 290, 293, 305, 312, 341, 345, 354, 354, 368, 369, 385, 388, 393, 393, 410, 411, 417, 423, 431, 436, 439, 440, 449, 459, 463, 484, 498, 498, 505, 528, 538, 582, 584, 595, 617, 621, 629, 666, 670, 682, 804, 805, 817, 859, 872, 872], "L": [65, 79, 82, 93, 94, 105, 108, 113, 114, 119, 125, 129, 136, 146, 151, 170, 172, 176, 189, 190, 198, 216, 220, 223, 229, 234, 237, 267, 270, 274, 282, 284, 288, 290, 293, 306, 311, 313, 318, 323, 325, 334, 348, 352, 358, 363, 366, 377, 388, 389, 393, 409, 415, 423, 425, 434, 445, 447, 452, 476, 477, 483, 493, 502, 512, 549, 556, 563, 590, 597, 612, 615, 654, 671, 688, 823, 827, 831, 852, 855, 859], "A": [77, 77, 79, 90, 90, 93, 100, 115, 115, 123, 123, 140, 140, 156, 156, 165, 175, 181, 187, 187, 195, 195, 196, 220, 220, 242, 242, 261, 261, 283, 286, 289, 289, 295, 295, 302, 308, 315, 315, 323, 323, 327, 327, 351, 351, 367, 367, 386, 386, 398, 403, 406, 426, 440, 440, 443, 443, 445, 466, 472, 478, 478, 484, 484, 489, 546, 546, 550, 603, 603, 637, 639, 639, 641, 699, 826, 826, 849, 849, 852, 856]}, "dispersion_cm-1": {"(ζ, 0, 0)": {"ζ = 0": [0, 0, 0, 69, 95, 99, 103, 103, 112, 112, 127, 141, 143, 147, 147, 148, 174, 194, 195, 206, 207, 219, 219, 221, 222, 228, 229, 233, 242, 244, 248, 257, 271, 275, 278, 290, 290, 326, 345, 345, 348, 356, 356, 377, 378, 380, 381, 395, 395, 403, 404, 404, 412, 417, 426, 445, 446, 455, 455, 466, 466, 479, 507, 524, 526, 546, 574, 584, 603, 621, 623, 634, 636, 677, 696, 791, 833, 834, 841, 842, 887], "ζ = 1/4*": [34, 40, 65, 68, 90, 95, 104, 108, 112, 117, 119, 128, 130, 152, 159, 172, 175, 176, 183, 193, 202, 212, 220, 222, 227, 229, 232, 238, 240, 244, 257, 264, 272, 276, 279, 291, 294, 304, 329, 343, 349, 354, 361, 366, 375, 382, 387, 395, 396, 401, 406, 413, 421, 422, 430, 441, 446, 452, 459, 463, 474, 486, 504, 516, 528, 543, 577, 584, 605, 611, 622, 633, 649, 674, 691, 794, 820, 824, 852, 856, 883], "ζ = 1/2": [57, 63, 71, 80, 81, 96, 109, 110, 111, 118, 124, 128, 144, 150, 153, 159, 163, 167, 183, 200, 201, 210, 216, 219, 226, 232, 234, 238, 240, 250, 263, 266, 268, 280, 283, 290, 293, 305, 312, 341, 345, 354, 354, 368, 369, 385, 388, 393, 393, 410, 411, 417, 423, 431, 436, 439, 440, 449, 459, 463, 484, 498, 498, 505, 528, 538, 582, 584, 595, 617, 621, 629, 666, 670, 682, 804, 805, 817, 859, 872, 872]}, "(ζ, ζ, 0)": {"ζ = 0": [0, 0, 0, 69, 95, 99, 103, 103, 112, 112, 127, 141, 143, 147, 147, 148, 174, 194, 195, 206, 207, 219, 219, 221, 222, 228, 229, 233, 242, 244, 248, 257, 271, 275, 278, 290, 290, 326, 345, 345, 348, 356, 356, 377, 378, 380, 381, 395, 395, 403, 404, 404, 412, 417, 426, 445, 446, 455, 455, 466, 466, 479, 507, 524, 526, 546, 574, 584, 603, 621, 623, 634, 636, 677, 696, 791, 833, 834, 841, 842, 887], "ζ = 1/3*": [62, 71, 71, 76, 84, 84, 115, 115, 115, 120, 120, 127, 150, 150, 154, 159, 159, 159, 191, 193, 193, 217, 221, 221, 226, 226, 227, 244, 247, 247, 262, 270, 270, 285, 287, 287, 288, 301, 301, 346, 346, 355, 363, 363, 371, 384, 384, 388, 405, 405, 406, 424, 424, 434, 434, 435, 441, 454, 459, 459, 491, 500, 500, 501, 532, 532, 579, 587, 587, 618, 618, 637, 670, 672, 672, 806, 806, 807, 869, 869, 870], "ζ = 1/2": [57, 63, 71, 80, 81, 96, 109, 110, 111, 118, 124, 128, 144, 150, 153, 159, 163, 167, 183, 200, 201, 210, 216, 219, 226, 232, 234, 238, 240, 250, 263, 266, 268, 280, 283, 290, 293, 305, 312, 341, 345, 354, 354, 368, 369, 385, 388, 393, 393, 410, 411, 417, 423, 431, 436, 439, 440, 449, 459, 463, 484, 498, 498, 505, 528, 538, 582, 584, 595, 617, 621, 629, 666, 670, 682, 804, 805, 817, 859, 872, 872]}, "(0, 0, ζ)": {"ζ = 0": [0, 0, 0, 73, 96, 99, 103, 103, 112, 112, 127, 141, 141, 147, 147, 149, 194, 194, 206, 206, 216, 219, 221, 221, 228, 228, 233, 242, 242, 248, 248, 271, 271, 275, 278, 290, 290, 326, 345, 345, 348, 351, 356, 356, 378, 378, 380, 395, 395, 403, 403, 409, 412, 417, 417, 445, 445, 455, 455, 455, 466, 495, 524, 526, 526, 562, 574, 574, 621, 623, 623, 636, 636, 677, 693, 822, 833, 833, 841, 841, 887], "ζ = 1/4*": [62, 66, 77, 85, 94, 98, 98, 106, 108, 114, 125, 133, 141, 148, 151, 157, 167, 180, 194, 203, 207, 209, 214, 222, 224, 225, 247, 257, 258, 259, 269, 270, 272, 277, 290, 290, 294, 318, 324, 336, 344, 352, 365, 367, 367, 374, 375, 386, 391, 392, 402, 409, 421, 427, 427, 440, 444, 455, 459, 462, 467, 493, 496, 502, 522, 545, 545, 560, 607, 620, 623, 638, 648, 653, 704, 818, 832, 835, 839, 862, 878], "ζ = 1/2": [77, 77, 79, 90, 90, 93, 100, 115, 115, 123, 123, 140, 140, 156, 156, 165, 175, 181, 187, 187, 195, 195, 196, 220, 220, 242, 242, 261, 261, 283, 286, 289, 289, 295, 295, 302, 308, 315, 315, 323, 323, 327, 327, 351, 351, 367, 367, 386, 386, 398, 403, 406, 426, 440, 440, 443, 443, 445, 466, 472, 478, 478, 484, 484, 489, 546, 546, 550, 603, 603, 637, 639, 639, 641, 699, 826, 826, 849, 849, 852, 856]}}, "density_of_states": {"bin_width_cm-1": 50, "percent_of_modes": [0, 7, 10, 8, 9, 10, 7, 10, 10, 7, 3, 4, 4, 3, 0, 0, 4, 3]}, "mean_frequency_cm-1": 364, "mean_frequency_by_element_cm-1": {"Zn": 177, "Ta": 177, "O": 458}, "debye_temperature_of_the_mean_frequency_K": 698, "widest_gap_cm-1": 87, "branch_groups": [{"branches": 75, "range_cm-1": [0, 704], "kinetic_energy_percent": {"O": 64, "Ta": 24, "Zn": 12}}, {"branches": 6, "range_cm-1": [791, 887], "kinetic_energy_percent": {"O": 97}}], "zero_point_energy_meV_per_atom": 67.7, "vibrational_free_energy_meV_per_atom": {"50 K": 68, "100 K": 66, "200 K": 57, "298 K": 41, "600 K": -44, "1000 K": -212}, "vibrational_entropy_J_per_K_mol_atoms": {"50 K": 1.2, "100 K": 4.6, "200 K": 12.4, "298 K": 19.2, "600 K": 34.1, "1000 K": 46.2}, "isochoric_heat_capacity_J_per_K_mol_atoms": {"50 K": 2.7, "100 K": 7.6, "200 K": 15.0, "298 K": 19.0, "600 K": 23.0, "1000 K": 24.2}, "isochoric_specific_heat_at_298_K_J_per_g_K": 0.326, "mean_on_site_force_constant_N_per_m": {"Zn": 142, "Ta": 490, "O": 229}, "rms_displacement_along_one_axis_at_298_K_Å": {"Zn": 0.078, "Ta": 0.056, "O": 0.071}, "rms_displacement_along_one_axis_at_0_K_Å": {"Zn": 0.042, "Ta": 0.027, "O": 0.053}, "rms_displacement_by_axis_at_298_K_Å": {"Zn": {"c": 0.093, "perpendicular to c": 0.069}, "Ta": {"c": 0.054, "perpendicular to c": 0.056}, "O": {"c": 0.071, "perpendicular to c": 0.071}}}, "ground_state": {"method": "r²SCAN", "program": "dft", "energy_above_hull_meV_per_atom": 17, "magnetic_order": "none"}, "notes_on_the_results": {"notes": ["The optical frequencies at Γ are without the shift of the longitudinal modes, which takes none above the highest.", "The zone's boundary is listed only where a wave doubles the cell. The softest mode there has 88% of its kinetic energy on Ta, and moves the atoms mostly perpendicular to c. Ta moves furthest.", "The remaining notes are on the crystal's structure and ground state.", "The crystal lies 17 meV per atom above another structure of this formula, a measured one (COD 2002311) in space group Pbcn."]}, "run_times": {"this_property": ["r²SCAN single point (27 atoms, 72 k-points): 25 s on 4 vCPUs (AMD EPYC).", "r²SCAN single point, 128 runs: from 11 s (27 atoms, 72 k-points) to 46 s (54 atoms, 36 k-points) on 16 vCPUs (AMD EPYC), summing to 57 min.", "r²SCAN DFPT permittivity and Born charges with their ground state (27 atoms, 36 k-points, further k-points of its own for the field's response): 20 s on 16 vCPUs (AMD EPYC).", "phonopy, phonon spectrum and thermal properties from given force constants (27 atoms): 17 s on 4 vCPUs (Intel Xeon).", "phonopy, phonon density of states from given force constants (27 atoms): 6 s on 4 vCPUs (Intel Xeon).", "phonopy, phonon dispersion from given force constants (27 atoms): 2 s on 4 vCPUs (Intel Xeon).", "Together these used 15 vCPU-hours."]}}